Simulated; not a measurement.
{"material": "amorphous SiO₂/largely crystalline HfO₂ with an oxide layer of 75% Ta and 25% Ga", "family": "dipole layers between amorphous silica and largely crystalline hafnia", "design": {"dopant": "Ga", "codopant": "Ta", "share": 75}, "added_cations_1e14_per_cm2": {"Ga": 1.81, "Ta": 5.44}, "method": "Learned potentials made this structure. NEP89 quenched the two films, and PET-MAD relaxed them, and then, with every mass set to 25 u, melted the middle of the stack at 5000 K, held it at 3200 K for 4.5 ps, cooled it to 1400 K in 9 ps and then to 100 K, and relaxed it. r²SCAN at 500 eV (PAW, Γ point, dipole correction) then relaxed it for up to 12 steps, towards 0.12 eV/Å. Atoms tagged 0 stayed where the potentials put them, and those tagged 2 moved as one body. The undoped stacks' and crystalline oxides' values were calculated beforehand in the DFT code, with the same PAW files. A threshold shift is the vacuum step of a blank, which is the same stack with a layer of HfO₂, less this stack's.", "check_against_measurements": "This method missed its check: for six elements, differences between mean shifts were 0.32 V off, where 0.25 was allowed and predicting no change gives 0.44. That supports a large change's direction, and not its size. The other quantities are unchecked. No measured shift was compared for Ga.", "limits": "There is no silicon channel, gate metal or fixed charge, and the layer was put at the interface by hand. The potentials have no explicit long-range electrostatics. PET-MAD's energies favour large dipoles more than r²SCAN's do, so it probably exaggerates differences between layers. The slab's free faces can set its gap. The melt's height is fixed by an assumed volume for each oxide, which the added thickness mostly repeats.", "note": "This is one small glass. Its step scatters from glass to glass by 0.6 to 1.2 V, depending on the layer, so only the mean of many is a prediction. A state's shares are as the DFT code divides it among the atoms, and another division would give other shares.", "zero_of_the_shifts": "The blank only adds HfO₂ to HfO₂, which should shift nothing, yet its vacuum step lies 0.26 ± 0.05 V from that of the stack with no layer, for an unknown cause. So the zero of these shifts is unsure by about that much, and those from the blank were mostly more negative than the measured ones. This layer's mean shift is negative from the blank and positive from the stack with no layer, so the calculation doesn't show which way it moves a threshold.", "threshold_shift_of_all_cells_V": {"mean": -0.124, "standard_error": 0.075, "cells": 127, "mean_from_the_stack_with_no_layer": 0.145}, "r2SCAN": {"vacuum_step_hafnia_less_silica_eV": -1.333, "slab_gap_eV": 3.802, "highest_filled_state_shares": {"O": 0.95, "Si": 0.0, "Hf": 0.05, "Ga": 0.0, "Ta": 0.0}, "lowest_empty_state_shares": {"O": 0.34, "Si": 0.0, "Hf": 0.08, "Ga": 0.0, "Ta": 0.57}, "threshold_shift_V": -0.29, "largest_force_left_eV_per_angstrom": 0.111, "dopants": {"Ga": {"effective_coordination_number": 3.75, "oxygen_bond_angstrom": 1.83, "share_of_its_oxygens_on_Si": 0.67, "share_of_its_oxygens_on_Hf": 0.17}, "Ta": {"effective_coordination_number": 5.05, "oxygen_bond_angstrom": 1.944, "share_of_its_oxygens_on_Si": 0.23, "share_of_its_oxygens_on_Hf": 0.8}}, "Si_O_Si_bridges": 41, "oxygens_on_one_Si": 14, "O_O_bonds": 0}, "structure_from_the_learned_potentials": {"cell_angstrom": [10.5, 10.5, 29.0], "elements": "O Si O Si O O O Si Si Si Si O O O O O O O Si O O O O O O O O Si Si O O O Si Si Si Si O O O O O Si O Si Si O O Si O O O Si Si Si O O Si O O O O O O O O O O Si Si O O Si O O O O Hf O Hf O Hf O O O O O O O Hf O O O O Hf O Hf Hf Hf Hf Hf O O O O O O O O Hf Hf O O O O O O O O Hf Hf O O Hf O Hf O O Hf O Hf O Hf O O Hf O Hf O Hf Hf O Hf O O O O Ga O Ta O O Ga O O O Ta O Ta O O Ta O Ta O O O O O Ta O", "tags": "11100011011101111000110011011101001011001111000111100000000100000100000112211211111112122112122122112222121111211122211212222222211211212212112211111111111111111111111111", "positions_angstrom": [[10.37, 8.252, 14.17], [3.796, 3.244, 13.136], [6.09, 2.449, 9.604], [8.991, 2.382, 6.158], [5.299, 9.043, 7.057], [9.316, 6.219, 5.072], [6.634, 9.591, 14.133], [5.803, 0.095, 15.098], [4.609, 7.704, 7.64], [2.208, 5.175, 11.184], [5.04, 1.815, 10.739], [10.492, 0.454, 11.426], [9.418, 9.768, 7.42], [4.275, 10.052, 15.314], [7.223, 5.244, 9.627], [3.173, 6.476, 11.079], [4.415, 5.179, 9.264], [3.86, 3.095, 7.945], [1.38, 1.75, 6.517], [6.755, 5.609, 5.065], [2.792, 4.191, 12.317], [4.678, 7.742, 9.257], [10.026, 8.776, 5.071], [5.055, 3.831, 5.806], [6.932, 4.143, 12.144], [8.323, 1.114, 9.939], [8.08, 2.36, 7.512], [4.565, 6.467, 10.254], [9.853, 5.219, 10.987], [10.265, 8.77, 9.701], [10.437, 7.407, 7.27], [5.654, 0.365, 11.132], [5.292, 5.45, 5.738], [2.692, 6.386, 6.089], [2.681, 0.876, 9.213], [8.342, 5.941, 8.698], [5.795, 6.42, 11.322], [9.775, 5.606, 9.404], [0.071, 2.704, 6.43], [8.96, 0.892, 5.454], [2.076, 4.392, 9.727], [1.316, 8.81, 13.6], [1.193, 8.711, 11.985], [0.653, 9.649, 10.769], [9.948, 10.167, 5.921], [8.339, 5.241, 7.257], [8.464, 3.611, 5.239], [7.301, 1.67, 8.783], [8.288, 4.32, 14.453], [0.753, 5.71, 11.616], [4.965, 2.678, 12.138], [4.161, 2.634, 6.423], [5.199, 0.071, 7.572], [8.218, 5.172, 5.638], [0.951, 0.298, 5.919], [2.693, 2.35, 5.752], [10.4, 7.28, 5.639], [2.547, 5.174, 7.182], [3.906, 0.121, 8.55], [1.903, 10.184, 9.917], [8.208, 7.57, 8.539], [5.4, 6.366, 7.105], [3.919, 6.022, 5.055], [6.625, 0.3, 8.28], [1.715, 1.569, 8.08], [3.459, 1.826, 10.298], [4.995, 1.237, 6.446], [9.597, 8.398, 8.269], [3.162, 4.442, 8.51], [3.12, 7.67, 6.983], [1.366, 6.71, 5.237], [7.11, 5.445, 11.263], [2.689, 2.963, 19.756], [1.697, 9.717, 23.941], [1.698, 6.22, 23.945], [8.737, 5.752, 16.861], [0.96, 2.547, 18.144], [1.696, 2.717, 23.941], [1.276, 9.677, 18.436], [7.537, 1.048, 18.504], [9.642, 7.417, 16.142], [8.088, 7.227, 14.65], [0.053, 2.77, 20.113], [2.432, 7.845, 17.957], [1.196, 1.947, 16.073], [4.102, 4.47, 21.932], [2.821, 9.605, 19.884], [9.352, 4.475, 21.93], [2.848, 7.968, 23.517], [7.655, 8.804, 18.947], [8.239, 9.125, 12.049], [9.356, 7.967, 21.932], [0.543, 4.727, 18.366], [2.844, 0.968, 23.514], [6.623, 0.97, 22.128], [9.33, 8.115, 19.806], [0.262, 9.718, 22.412], [5.513, 6.219, 22.416], [3.386, 8.288, 16.114], [3.94, 7.89, 19.674], [9.349, 0.974, 21.929], [1.377, 4.47, 22.127], [9.388, 9.722, 23.88], [9.386, 2.722, 23.881], [5.128, 6.29, 20.29], [9.39, 6.219, 23.887], [2.211, 0.99, 18.44], [10.194, 8.184, 17.95], [8.713, 0.769, 16.82], [3.946, 4.528, 19.928], [6.627, 4.471, 22.126], [5.267, 2.758, 20.338], [7.68, 4.062, 19.278], [4.879, 4.163, 18.192], [4.098, 0.969, 21.931], [6.949, 6.219, 23.944], [4.139, 9.72, 23.889], [2.526, 8.012, 14.343], [3.601, 1.12, 19.878], [8.094, 0.97, 23.513], [0.132, 9.495, 20.214], [4.139, 6.217, 23.885], [8.098, 7.968, 23.516], [1.382, 7.969, 22.125], [2.845, 4.467, 23.515], [6.946, 2.721, 23.942], [6.629, 7.968, 22.127], [5.509, 2.72, 22.415], [6.948, 9.718, 23.942], [6.387, 2.755, 18.658], [3.906, 2.196, 16.227], [5.51, 9.718, 22.416], [10.084, 6.302, 20.25], [5.375, 9.586, 20.224], [0.259, 2.72, 22.412], [2.465, 4.008, 17.117], [8.096, 4.47, 23.515], [1.373, 0.969, 22.125], [9.539, 4.406, 19.768], [0.261, 6.22, 22.416], [2.706, 6.037, 19.455], [7.161, 2.802, 13.605], [4.104, 7.975, 21.934], [4.136, 2.719, 23.884], [10.368, 0.595, 17.905], [9.437, 2.961, 17.433], [7.403, 0.084, 11.397], [6.474, 3.584, 16.58], [2.459, 0.936, 15.261], [4.908, 8.569, 17.851], [8.596, 6.024, 11.672], [9.493, 1.9, 11.224], [2.079, 9.78, 16.473], [4.526, 4.088, 14.369], [8.947, 9.529, 15.745], [8.37, 8.845, 13.926], [2.969, 2.026, 13.766], [1.917, 5.847, 17.585], [9.798, 3.619, 11.169], [3.622, 6.074, 16.466], [8.308, 4.003, 16.253], [1.48, 10.383, 14.008], [4.272, 3.967, 16.309], [8.327, 2.029, 15.353], [5.846, 1.54, 14.437], [8.131, 1.495, 12.492], [5.019, 1.031, 18.486], [0.874, 6.47, 16.163], [6.191, 9.902, 18.493], [6.573, 10.42, 16.543]]}, "structure_after_r2SCAN": {"cell_angstrom": [10.5, 10.5, 29.0], "elements": "O Si O Si O O O Si Si Si Si O O O O O O O Si O O O O O O O O Si Si O O O Si Si Si Si O O O O O Si O Si Si O O Si O O O Si Si Si O O Si O O O O O O O O O O Si Si O O Si O O O O Hf O Hf O Hf O O O O O O O Hf O O O O Hf O Hf Hf Hf Hf Hf O O O O O O O O Hf Hf O O O O O O O O Hf Hf O O Hf O Hf O O Hf O Hf O Hf O O Hf O Hf O Hf Hf O Hf O O O O Ga O Ta O O Ga O O O Ta O Ta O O Ta O Ta O O O O O Ta O", "tags": "11100011011101111000110011011101001011001111000111100000000100000100000112211211111112122112122122112222121111211122211212222222211211212212112211111111111111111111111111", "positions_angstrom": [[9.96, 8.319, 14.081], [3.551, 3.236, 13.087], [5.998, 2.479, 9.542], [8.991, 2.382, 6.158], [5.299, 9.043, 7.057], [9.316, 6.219, 5.072], [6.24, 9.654, 13.968], [5.389, 0.115, 14.964], [4.609, 7.704, 7.64], [2.106, 5.234, 11.122], [4.946, 1.904, 10.707], [10.394, 0.491, 11.352], [9.418, 9.768, 7.42], [3.86, 10.099, 15.165], [7.164, 5.283, 9.571], [3.108, 6.509, 11.047], [4.399, 5.165, 9.286], [3.86, 3.095, 7.945], [1.38, 1.75, 6.517], [6.755, 5.609, 5.065], [2.607, 4.197, 12.237], [4.672, 7.73, 9.257], [10.026, 8.776, 5.071], [5.055, 3.831, 5.806], [6.898, 3.994, 11.917], [8.231, 1.214, 9.971], [8.08, 2.36, 7.512], [4.518, 6.465, 10.261], [9.784, 5.216, 11.034], [10.251, 8.775, 9.684], [10.437, 7.407, 7.27], [5.534, 0.463, 11.131], [5.292, 5.45, 5.738], [2.692, 6.386, 6.089], [2.662, 0.864, 9.208], [8.342, 5.941, 8.698], [5.724, 6.355, 11.349], [9.728, 5.548, 9.438], [0.071, 2.704, 6.43], [8.96, 0.892, 5.454], [2.02, 4.443, 9.674], [0.933, 8.856, 13.572], [1.008, 8.72, 11.97], [0.587, 9.688, 10.744], [9.948, 10.167, 5.921], [8.339, 5.241, 7.257], [8.464, 3.611, 5.239], [7.246, 1.711, 8.761], [7.727, 4.439, 14.409], [0.675, 5.801, 11.583], [4.815, 2.758, 12.132], [4.161, 2.634, 6.423], [5.199, 0.071, 7.572], [8.218, 5.172, 5.638], [0.951, 0.298, 5.919], [2.693, 2.35, 5.752], [10.4, 7.28, 5.639], [2.547, 5.174, 7.182], [3.906, 0.121, 8.55], [1.892, 10.191, 9.951], [8.208, 7.57, 8.539], [5.4, 6.366, 7.105], [3.919, 6.022, 5.055], [6.625, 0.3, 8.28], [1.715, 1.569, 8.08], [3.378, 1.882, 10.264], [4.995, 1.237, 6.446], [9.597, 8.398, 8.269], [3.162, 4.442, 8.51], [3.12, 7.67, 6.983], [1.366, 6.71, 5.237], [7.04, 5.398, 11.201], [2.124, 3.083, 19.604], [1.057, 9.823, 23.831], [1.058, 6.326, 23.835], [8.202, 5.869, 16.83], [0.455, 2.669, 18.028], [1.056, 2.823, 23.831], [0.741, 9.772, 18.342], [6.998, 1.125, 18.39], [9.147, 7.49, 16.046], [7.655, 7.294, 14.536], [-0.512, 2.882, 20.026], [1.905, 7.94, 17.842], [0.726, 2.048, 15.949], [3.462, 4.576, 21.822], [2.264, 9.697, 19.778], [8.712, 4.581, 21.82], [2.208, 8.074, 23.407], [7.117, 8.899, 18.862], [7.99, 9.12, 11.913], [8.716, 8.073, 21.822], [0.06, 4.829, 18.28], [2.204, 1.074, 23.404], [5.983, 1.076, 22.018], [8.785, 8.199, 19.699], [-0.378, 9.824, 22.302], [4.873, 6.325, 22.306], [2.975, 8.389, 16.07], [3.379, 7.985, 19.569], [8.709, 1.08, 21.819], [0.737, 4.576, 22.017], [8.748, 9.828, 23.77], [8.746, 2.828, 23.771], [4.555, 6.398, 20.184], [8.75, 6.325, 23.777], [1.652, 1.091, 18.368], [9.669, 8.288, 17.844], [8.205, 0.82, 16.722], [3.384, 4.628, 19.82], [5.987, 4.577, 22.016], [4.663, 2.844, 20.229], [7.098, 4.134, 19.224], [4.354, 4.244, 18.106], [3.458, 1.075, 21.821], [6.309, 6.325, 23.834], [3.499, 9.826, 23.779], [2.088, 8.041, 14.356], [3.052, 1.224, 19.763], [7.454, 1.076, 23.403], [-0.435, 9.589, 20.105], [3.499, 6.323, 23.775], [7.458, 8.074, 23.406], [0.742, 8.075, 22.015], [2.205, 4.573, 23.405], [6.306, 2.827, 23.832], [5.989, 8.074, 22.017], [4.869, 2.826, 22.305], [6.308, 9.824, 23.832], [5.844, 2.826, 18.577], [3.422, 2.275, 16.16], [4.87, 9.824, 22.306], [9.518, 6.387, 20.142], [4.81, 9.702, 20.121], [-0.381, 2.826, 22.302], [1.943, 4.107, 16.962], [7.456, 4.576, 23.405], [0.733, 1.075, 22.015], [8.985, 4.488, 19.616], [-0.379, 6.326, 22.306], [2.16, 6.141, 19.346], [6.867, 2.789, 13.514], [3.464, 8.081, 21.824], [3.496, 2.825, 23.774], [9.846, 0.695, 17.781], [8.922, 3.119, 17.432], [7.282, 0.148, 11.303], [5.982, 3.645, 16.545], [2.025, 1.032, 15.195], [4.41, 8.634, 17.766], [8.495, 5.994, 11.685], [9.38, 1.935, 11.316], [1.715, 9.931, 16.435], [4.186, 4.127, 14.331], [8.509, 9.619, 15.617], [7.981, 8.903, 13.796], [2.684, 2.012, 13.648], [1.412, 5.935, 17.467], [9.803, 3.63, 11.304], [3.159, 6.156, 16.404], [7.788, 4.115, 16.21], [1.061, 10.434, 13.966], [3.782, 4.061, 16.235], [7.954, 2.16, 15.306], [5.502, 1.59, 14.379], [8.004, 1.447, 12.554], [4.471, 1.108, 18.37], [0.35, 6.53, 16.055], [5.662, 9.998, 18.399], [6.115, 10.423, 16.435]]}, "run_times": ["melt and quench of 2 cells with the learned potential PET-MAD, 64 runs (170 atoms): 2,412 to 5,219 s each on 4 vCPUs (AMD EPYC, Intel Xeon).", "r²SCAN relaxation, 128 runs (170 atoms): 120 to 754 s each on 16 vCPUs (AMD EPYC, Intel Xeon).", "HSE06 single point, 4 runs (170 atoms): 473 to 785 s each on 16 vCPUs (AMD EPYC, Intel Xeon)."]}